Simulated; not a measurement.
{"title": "HF breaking the last Si–O back bond of (*O)SiF₃, with NH₃ as the proton's relay, on amorphous SiO₂ with 4.1 OH per nm² (after 2 HF), at site 1", "sort": "cleavage of the last back bond", "process": "chemical etching, by neutral molecules or atoms in a vacuum, with no ions, light or solvent", "equation": "(*O)SiF₃ + HF(g) + NH₃(g) → *OH + NH₃(g) + SiF₄(g)", "notation": "A star marks an atom that is bound to the rest of the solid, a dot a dangling bond, and (g) one molecule or atom in the gas.", "surface": "amorphous SiO₂ with 4.1 OH per nm². On the reacting Si atom, F took the place of OH. The surface had already been through (*O)₃SiF + HF(g) → (*O)₂SiF₂ + *OH. Then came (*O)₂SiF₂ + HF(g) → (*O)SiF₃ + *OH. Each earlier step gave the lowest such product that a search found, whatever its barrier. The values are those of this slab's site 1 alone, and a glass's other sites can differ widely, even with the same formula.", "molecules": ["HF, hydrogen fluoride", "NH₃, ammonia"], "series": [{"series": "A molecule breaks one of a surface atom's bonds (the proton's relay: NH₃; the surface: amorphous SiO₂ with 4.1 OH per nm²; the site: 1; the bond: to *O (a back bond); the atom's end groups: F₃; the atom's bonds to the solid: 1; the earlier steps: 2 × HF)", "what_changes": "the etchant", "here": "HF"}, {"series": "A molecule breaks one of a surface atom's bonds (the etchant: HF; the surface: amorphous SiO₂ with 4.1 OH per nm²; the site: 1; the bond: to *O (a back bond); the atom's end groups: F₃; the atom's bonds to the solid: 1; the earlier steps: 2 × HF)", "what_changes": "the proton's relay", "here": "NH₃"}, {"series": "A molecule breaks one of a surface atom's bonds (the etchant: HF; the proton's relay: NH₃; the atom's end groups: F₃; the atom's bonds to the solid: 1; the earlier steps: 2 × HF; the kind of bond: one to the solid)", "what_changes": "the surface and its site", "here": "amorphous SiO₂ with 4.1 OH per nm²; site 1; (*O)SiF₃; bond to *O (a back bond)"}, {"series": "A molecule breaks one of a surface atom's bonds (the etchant: HF; the proton's relay: NH₃; the surface: amorphous SiO₂ with 4.1 OH per nm²; the site: 1; the atom's end groups at first: F; the kind of bond: one to the solid; the earlier steps' gas: HF)", "what_changes": "the number of earlier steps on that atom", "here": "2, (*O)SiF₃, bond to *O (a back bond)"}], "method": {"slab": "The slab was cut from a glass that the learned potential PET-MAD-S 1.6 quenched from the melt, and that r²SCAN+rVV10 relaxed to zero stress. Its lower part is held, and the cut bonds there are capped with H or OH. That potential chose which silanols to condense, and annealed the top, and r²SCAN+rVV10 then chose among several forms. For this record DFT relaxed all but the 34 held atoms of the slab's 104 (Si₂₉H₁₃O₅₉F₃), in a periodic cell of 12.05 by 12.04 Å at 91° (1.45 nm²) that is 27.5 Å high.", "dft": "Plane-wave PAW DFT, with a cutoff of 570 eV (around which the plane waves fade out), the Γ point alone, Gaussian smearing of 0.01 eV and a dipole correction. Each gas is one molecule in a box, at the same cutoff. Structures were converged on r²SCAN+rVV10's own forces, to 0.03 eV/Å unless a doubt says otherwise, by our optimiser, in which a learned potential only chooses the next point. Each energy is then a single point with a search for lower electronic states, magnetic ones included. The values in HSE06-D3(BJ), rev-vdW-DF2, RPBE and ωB97M-V are such single points on r²SCAN+rVV10's structures, and not those methods' own minima or saddles. RPBE has no dispersion term, so can put a state that dispersion binds, as it does a large adsorbed molecule, far too high.", "search": "Paths were searched with the potential PET-MAD (PET-MAD-S 1.6, learned from r²SCAN without spin), with D3(BJ) added. From 1 choice of reacting atoms it relaxed 336 poses with the bonds half made, tried to climb from 64 of them to saddles, and drove the bonds from 30 other starts, and found 40 paths, repeats included. 8 of the lowest paths were then tried in DFT. The record gives one that runs downhill from the gas if there is one, and otherwise the lowest, preferring those without side reactions. Each saddle has a negative curvature in DFT, and was followed down on both sides. A lower path, or another reaction altogether, may exist. Any barrier between the gas and the path's start wasn't searched for in DFT. Beside those counts, a second search from 40 new starts, with another learned potential, offered DFT two further paths. The path that is given came from it. The lowest product was also sought by a second search, from new starts. Adsorbed forms were then sought again, by 236 relaxations on PET-MAD, this time also keeping those in which a proton passes to a base. DFT relaxed 4 of the new forms.", "clusters": "A value “on a cluster” is the slab's in ωB97M-V, plus the named method's less ωB97M-V's on H7F4NOSi2, which is cut from each structure around the reacting atoms, with H on its 3 cut bonds. A gas is its own cluster. Those runs are the DFT code's, all-electron and scalar-relativistic, with the functionals in x2c-TZVPPall with added diffuse functions, and with no counterpoise correction. CCSD(T) is on restricted Hartree–Fock orbitals, with a frozen core and frozen natural orbitals, in x2c-TZVPPall, and MP2 adds the step to x2c-QZVPPall with diffuse functions, without extrapolating. Whatever the cluster leaves out, such as most of a molecule's binding by dispersion, stays the hybrid's. As a test of the cut, the change from r²SCAN+rVV10 to ωB97M-V in the barrier differs by 0.02 eV between cluster and slab, or 3% of that value.", "zero_point_terms": "They are harmonic, from the vibrations of 12 atoms at and around the reacting bonds, with all the others held.", "warnings": "The optimiser's points go through the program's interface for dynamics, which can warn of a trajectory's energy whenever the search jumps to an unrelated structure. A real change of electronic state at a given structure shows against its single point, and is then listed as a doubt."}, "known_errors": ["Where 17 saddles from the same search were set against experiments, mostly for small molecules on silicon and metals, r²SCAN+rVV10's energy from the gas was off by 0.38 eV on average (70% of their mean size), and too low in 16. Against seven measured activation energies of eliminations from silanes, halodisilanes and germanes in the gas, r²SCAN+rVV10 with zero-point terms was off by 0.18 eV on average (8%), and missed our mark on the changes between like reactions (0.28 eV off, or about 100% of their mean size). On those molecules ωB97M-V (7%) and CCSD(T) (5%) met our marks. The highest step of one atom's removal didn't predict the measured activation energies of eight whole etches of Si and SiO₂, and missed our mark. Three of those, all by halogens or their atoms, had a stage for which no path to a stable product was found, and the other five were off by 0.8 eV on average (about 80%).", "In a random 44 steps with a whole barrier, a harder search from another seed moved that by a mean 0.04 eV (3%), and lowered no highest saddle by over 0.05 eV, but in two it found only a barrier 0.3 or 0.5 eV (5 or 48%) higher. Of eight with a partial or stray path, it lowered one by 1.05 eV (75% of those barriers' mean). Of 11 with no barrier, it gave a saddle in one. ", "Energies are electronic ones, extrapolated to no smearing, with no zero-point, thermal or entropy terms and no spin–orbit coupling. They hold for this slab and coverage, and the slab's size wasn't varied for this case.", "A lower adsorbed form may still lie nearby. ", "A surface that earlier steps prepared may not be in its lowest form. "], "doubts": ["This is one patch of 1.5 nm² of one glass, whose sites differ from each other and from other patches'. It has strained small rings, and hollows about 5 Å deep."], "reacting_bonds": {"mechanism_searched": "The reacting Si atom gains F, and the O atom from which it parts gains H. The proton goes by way of NH₃, which takes it and gives up one of its own.", "site_and_mechanism": "by a relay", "bonds_to_form": ["Si74–F105", "N107–H106", "O78–H108"], "bonds_to_break": ["F105–H106", "N107–H108", "Si74–O78"]}, "outcome": "Two saddles were found on the path. The step's largest rise is from intermediate 1 to the products apart.", "values": [{"quantity": "barrier", "definition": "The energy of saddle 2 less that of intermediate 1. It's the path's largest rise from a minimum to a later saddle. Each method takes its own largest such value, among the sound states that it calculated, so in RPBE it's from the adsorbed complex to saddle 1.", "eV": {"r²SCAN+rVV10": 0.61, "CCSD(T) on a cluster": 0.58, "HSE06-D3(BJ)": 0.54, "rev-vdW-DF2": 0.5, "RPBE": 0.41, "ωB97M-V": 0.65}, "agreement": "The slab's 4 methods with dispersion span 0.15 eV, or 25% of r²SCAN+rVV10's value.", "zero_point_term_to_add_eV": {"r²SCAN+rVV10": -0.12}}, {"quantity": "saddle's energy from the gas", "definition": "The energy of saddle 2 less that of the reactants apart. It's negative where the saddle lies below the gas's level. Each method takes its own largest such value, among the sound states that it calculated, so in HSE06-D3(BJ) and RPBE it's from the reactants apart to saddle 1.", "eV": {"r²SCAN+rVV10": -1.09, "CCSD(T) on a cluster": -0.77, "HSE06-D3(BJ)": -0.93, "rev-vdW-DF2": -1.0, "RPBE": -0.23, "ωB97M-V": -0.84}, "agreement": "The slab's 4 methods with dispersion agree on the sign, and span 0.25 eV, or 23% of r²SCAN+rVV10's value. RPBE, without dispersion, has the same sign as r²SCAN+rVV10.", "zero_point_term_to_add_eV": {"r²SCAN+rVV10": 0.16}}, {"quantity": "reverse barrier", "definition": "The energy of saddle 1 less that of intermediate 1. It's the largest such rise on the way back from the path's end.", "eV": {"r²SCAN+rVV10": 0.53, "CCSD(T) on a cluster": 0.56, "HSE06-D3(BJ)": 0.54, "rev-vdW-DF2": 0.5, "RPBE": 0.44, "ωB97M-V": 0.58}, "agreement": "The slab's 4 methods with dispersion span 0.08 eV, or 15% of r²SCAN+rVV10's value.", "zero_point_term_to_add_eV": {"r²SCAN+rVV10": -0.12}}, {"quantity": "largest rise", "definition": "Each method's own largest rise from one state to a later one, between the reactants and the products, among the states that it calculated. In r²SCAN+rVV10 it's from intermediate 1 to the products apart.", "eV": {"r²SCAN+rVV10": 1.49, "CCSD(T) on a cluster": 1.19, "HSE06-D3(BJ)": 1.31, "rev-vdW-DF2": 1.24, "RPBE": 0.41, "ωB97M-V": 1.33}, "agreement": "The slab's 4 methods with dispersion span 0.25 eV, or 17% of r²SCAN+rVV10's value.", "zero_point_term_to_add_eV": {"r²SCAN+rVV10": -0.21}}, {"quantity": "adsorption energy", "definition": "The energy of the adsorbed complex less that of the reactants apart. It's negative where the gas binds, before it reacts. Only places near the reacting sites were searched.", "eV": {"r²SCAN+rVV10": -1.4, "CCSD(T) on a cluster": -1.16, "HSE06-D3(BJ)": -1.28, "rev-vdW-DF2": -1.29, "RPBE": -0.65, "ωB97M-V": -1.23}, "agreement": "The slab's 4 methods with dispersion agree on the sign, and span 0.17 eV, or 12% of r²SCAN+rVV10's value. RPBE, without dispersion, has the same sign as r²SCAN+rVV10.", "zero_point_term_to_add_eV": {"r²SCAN+rVV10": 0.16}}, {"quantity": "reaction energy", "definition": "The energy of the products apart less that of the reactants apart. It's negative where the step releases energy. The surface after was relaxed from this path's end, and may not be in its lowest form.", "eV": {"r²SCAN+rVV10": -0.21, "CCSD(T) on a cluster": -0.16, "HSE06-D3(BJ)": -0.16, "rev-vdW-DF2": -0.26, "RPBE": -0.48, "ωB97M-V": -0.16}, "agreement": "The slab's 4 methods with dispersion agree on the sign, and span 0.10 eV, or 48% of r²SCAN+rVV10's value. RPBE, without dispersion, has the same sign as r²SCAN+rVV10.", "zero_point_term_to_add_eV": {"r²SCAN+rVV10": 0.08}}, {"quantity": "reaction energy before anything leaves", "definition": "The energy of the path's end less that of the reactants apart.", "eV": {"r²SCAN+rVV10": -1.19, "CCSD(T) on a cluster": -1.0, "HSE06-D3(BJ)": -1.08, "rev-vdW-DF2": -1.09, "RPBE": -0.6, "ωB97M-V": -1.04}, "agreement": "The slab's 4 methods with dispersion agree on the sign, and span 0.15 eV, or 13% of r²SCAN+rVV10's value. RPBE, without dispersion, has the same sign as r²SCAN+rVV10.", "zero_point_term_to_add_eV": {"r²SCAN+rVV10": 0.18}}, {"quantity": "desorption energy of what leaves", "definition": "The energy of the products apart less that of the path's end. It includes the surface's relaxation afterwards, and no barrier to it was searched for.", "eV": {"r²SCAN+rVV10": 0.98, "CCSD(T) on a cluster": 0.84, "HSE06-D3(BJ)": 0.92, "rev-vdW-DF2": 0.83, "RPBE": 0.12, "ωB97M-V": 0.87}, "agreement": "The slab's 4 methods with dispersion agree on the sign, and span 0.15 eV, or 15% of r²SCAN+rVV10's value. RPBE, without dispersion, has the same sign as r²SCAN+rVV10.", "zero_point_term_to_add_eV": {"r²SCAN+rVV10": -0.11}}], "rate_constants": {"about": "log₁₀ of rates in s⁻¹ over one saddle at one site, by harmonic transition-state theory. Each takes its method's energies, and r²SCAN+rVV10's quantum vibrations of the atoms that the zero-point terms cover, with those under 50 cm⁻¹ raised to that. The spread is that of the methods with dispersion. It isn't the whole error, since tunnelling, other paths, anharmonic motion and the other atoms' entropy are left out. None is given where a barrier is too low for the theory, or from a molecule that the method binds by under 3kT. They haven't been checked against measurements, and aren't rates of growth or etching.", "tables": [{"of": "From intermediate 1 over saddle 2. The products lie above this saddle, so the whole step can be far slower. In RPBE another of the path's rises is larger, so there the step can be slower than this.", "rates": [{"celsius": 25, "log10_per_second": {"r²SCAN+rVV10": 4.8, "CCSD(T) on a cluster": 5.3, "HSE06-D3(BJ)": 6.0, "rev-vdW-DF2": 6.6, "RPBE": 10.3, "ωB97M-V": 4.0}, "spread_in_decades": 2.6}, {"celsius": 250, "log10_per_second": {"r²SCAN+rVV10": 8.6, "CCSD(T) on a cluster": 8.8, "HSE06-D3(BJ)": 9.3, "rev-vdW-DF2": 9.6, "RPBE": 11.7, "ωB97M-V": 8.1}, "spread_in_decades": 1.5}, {"celsius": 600, "log10_per_second": {"r²SCAN+rVV10": 10.6, "CCSD(T) on a cluster": 10.8, "HSE06-D3(BJ)": 11.0, "rev-vdW-DF2": 11.2, "RPBE": null, "ωB97M-V": 10.3}, "spread_in_decades": 0.9}]}, {"of": "Backwards from intermediate 1 over saddle 1. The molecule can desorb instead, so this doesn't rank gases by how readily they react.", "rates": [{"celsius": 25, "log10_per_second": {"r²SCAN+rVV10": 5.8, "CCSD(T) on a cluster": 5.3, "HSE06-D3(BJ)": 5.6, "rev-vdW-DF2": 6.4, "RPBE": null, "ωB97M-V": 5.0}, "spread_in_decades": 1.4}, {"celsius": 250, "log10_per_second": {"r²SCAN+rVV10": 9.0, "CCSD(T) on a cluster": 8.7, "HSE06-D3(BJ)": 8.9, "rev-vdW-DF2": 9.3, "RPBE": null, "ωB97M-V": 8.5}, "spread_in_decades": 0.8}, {"celsius": 600, "log10_per_second": {"r²SCAN+rVV10": 10.7, "CCSD(T) on a cluster": 10.6, "HSE06-D3(BJ)": 10.7, "rev-vdW-DF2": 10.9, "RPBE": null, "ωB97M-V": 10.5}, "spread_in_decades": 0.4}]}]}, "notes": ["Where two minima follow each other on the path, the saddle between them wasn't located. They can differ in conformation or in bonding.", "A separate search over sites and conformers found no product of this equation alone that lies more than 0.05 eV below this path's."], "states": {"about": "All of these are r²SCAN+rVV10's, unless a key names another method. An atom's number is its place in the cell, and a bonded neighbour is any atom within about 1.3 times the sum of the covalent radii, which at a saddle can be a mere contact. Energies count from the surface before the step, with any arriving gas far away. An imaginary wavenumber is from DFT's curvature along a direction that the optimiser's model gave, so its size is a lower limit. Stiff vibrations are the harmonic ones above 1300 cm⁻¹, of the atoms around the reacting bonds alone. A slab's gap and edges are those of the whole thin slab at its k-points, surface states and underside included, so they aren't the material's own. Where a molecule has no bound empty level, its LUMO is a state of its box. The dipole is the whole cell's, and is positive where its positive end is on top.", "in_order": [{"state": "the surface before the step", "is": "a minimum", "lengths_Å": {"Si74–O78": 1.6}, "bonded_neighbours_Å": {"Si74": "F100 1.56, F103 1.57, F101 1.57, O78 1.60", "O78": "Si74 1.60, Si71 1.63"}, "bader_charges_e": {"Si74": 3.39, "O78": -1.68}, "gap_eV": {"r²SCAN+rVV10": 6.44, "HSE06-D3(BJ)": 7.54}, "band_edges_from_the_vacuum_eV": {"r²SCAN+rVV10": {"highest_filled": -8.2, "lowest_empty": -1.76}, "HSE06-D3(BJ)": {"highest_filled": -9.14, "lowest_empty": -1.6}}, "dipole_e_Å": -0.34, "angles_deg": {"Si74–O78–Si71": 142}}, {"state": "the first arriving gas", "is": "a molecule of HF", "lengths_Å": {"F105–H106": 0.92}, "stiff_vibrations_per_cm": [4095], "bonded_neighbours_Å": {"F105": "H106 0.92", "H106": "F105 0.92"}, "bader_charges_e": {"F105": -0.72, "H106": 0.72}, "homo_lumo_gap_eV": {"r²SCAN+rVV10": 9.73, "HSE06-D3(BJ)": 10.74}}, {"state": "the second arriving gas", "is": "a molecule of NH₃", "lengths_Å": {"N107–H108": 1.01}, "stiff_vibrations_per_cm": [1670, 1671, 3475, 3592, 3594], "bonded_neighbours_Å": {"N107": "H110 1.01, H108 1.01, H109 1.01", "H108": "N107 1.01"}, "bader_charges_e": {"N107": -1.05, "H108": 0.35}, "homo_lumo_gap_eV": {"r²SCAN+rVV10": 6.23, "HSE06-D3(BJ)": 6.76}}, {"state": "the adsorbed complex", "is": "a minimum off the path, the lowest that was found with the gas whole, which may lie at another site", "energy_eV": -1.4, "lengths_Å": {"N107–H106": 1.44, "F105–H106": 1.04, "N107–H108": 1.02, "F105–H93": 1.76, "H109–O70": 2.22}, "stiff_vibrations_per_cm": [1306, 1666, 1679, 2019, 3445, 3541, 3573], "bonded_neighbours_Å": {"O70": "Si79 1.61, Si72 1.63", "H93": "O92 0.98", "F105": "H106 1.04", "H106": "F105 1.04", "N107": "H110 1.01, H108 1.02, H109 1.02", "H108": "N107 1.02", "H109": "N107 1.02"}, "bader_charges_e": {"O70": -1.68, "H93": 0.65, "F105": -0.79, "H106": 0.68, "N107": -1.1, "H108": 0.41, "H109": 0.42, "sum over the atoms from the gas": 0.01}, "gap_eV": {"r²SCAN+rVV10": 6.43, "HSE06-D3(BJ)": 7.56}, "dipole_e_Å": -0.34}, {"state": "the path's start", "is": "a minimum", "energy_eV": -1.27, "lengths_Å": {"Si74–F105": 4.25, "N107–H106": 1.43, "O78–H108": 4.83, "F105–H106": 1.04, "N107–H108": 1.01, "Si74–O78": 1.6}}, {"state": "saddle 1", "is": "a saddle", "energy_eV": -1.16, "lengths_Å": {"Si74–F105": 2.48, "N107–H106": 1.26, "O78–H108": 5.67, "F105–H106": 1.16, "N107–H108": 1.01, "Si74–O78": 1.64}, "angles_deg": {"H106–F105–Si74": 99, "O78–Si74–F105": 174, "F105–H106–N107": 174, "H108–N107–H106": 113, "N107–H108–O78": 43, "Si74–O78–H108": 32}, "imaginary_wavenumber_per_cm": 106, "stiff_vibrations_per_cm": [1337, 1497, 1522, 1680, 1697, 3352, 3521, 3592], "bonded_neighbours_Å": {"Si74": "F101 1.56, F100 1.57, F103 1.57, O78 1.64", "O78": "Si71 1.64, Si74 1.64", "F105": "H106 1.16", "H106": "F105 1.16, N107 1.26", "N107": "H108 1.01, H109 1.02, H110 1.02, H106 1.26", "H108": "N107 1.01"}, "bader_charges_e": {"Si74": 3.38, "O78": -1.67, "F105": -0.78, "H106": 0.63, "N107": -1.12, "H108": 0.41}, "gap_eV": {"r²SCAN+rVV10": 6.32, "HSE06-D3(BJ)": 7.38}, "dipole_e_Å": -0.24}, {"state": "intermediate 1", "is": "a minimum", "energy_eV": -1.7, "lengths_Å": {"Si74–F105": 1.7, "N107–H106": 1.05, "O78–H108": 5.36, "F105–H106": 1.66, "N107–H108": 1.01, "Si74–O78": 1.72}, "bonded_neighbours_Å": {"Si74": "F101 1.61, F100 1.61, F103 1.64, F105 1.70, O78 1.72", "O78": "Si71 1.61, Si74 1.72", "F105": "Si74 1.70", "H106": "N107 1.05", "N107": "H108 1.01, H109 1.03, H110 1.04, H106 1.05", "H108": "N107 1.01"}, "bader_charges_e": {"Si74": 3.4, "O78": -1.65, "F105": -0.85, "H106": 0.54, "N107": -1.13, "H108": 0.44}, "gap_eV": {"r²SCAN+rVV10": 6.27, "HSE06-D3(BJ)": 7.3}, "dipole_e_Å": -0.31}, {"state": "intermediate 2", "is": "a minimum", "energy_eV": -1.42, "lengths_Å": {"Si74–F105": 1.62, "N107–H106": 1.02, "O78–H108": 1.67, "F105–H106": 4.59, "N107–H108": 1.06, "Si74–O78": 1.8}}, {"state": "saddle 2", "is": "a saddle", "energy_eV": -1.09, "lengths_Å": {"Si74–F105": 1.57, "N107–H106": 1.01, "O78–H108": 1.32, "F105–H106": 5.06, "N107–H108": 1.19, "Si74–O78": 2.67}, "angles_deg": {"H106–F105–Si74": 38, "O78–Si74–F105": 177, "F105–H106–N107": 105, "H108–N107–H106": 111, "N107–H108–O78": 171, "Si74–O78–H108": 106}, "imaginary_wavenumber_per_cm": 63, "stiff_vibrations_per_cm": [1396, 1522, 1569, 1706, 1729, 3308, 3425, 3575], "bonded_neighbours_Å": {"Si74": "F100 1.56, F103 1.57, F105 1.57, F101 1.57", "O78": "Si71 1.60", "F105": "Si74 1.57", "H106": "N107 1.01", "N107": "H106 1.01, H110 1.02, H109 1.03, H108 1.19", "H108": "N107 1.19"}, "bader_charges_e": {"Si74": 3.4, "O78": -1.54, "F105": -0.85, "H106": 0.42, "N107": -1.14, "H108": 0.59}, "gap_eV": {"r²SCAN+rVV10": 5.86, "HSE06-D3(BJ)": 6.89}, "dipole_e_Å": -0.16}, {"state": "the path's end", "is": "a minimum", "energy_eV": -1.19, "lengths_Å": {"Si74–F105": 1.56, "N107–H106": 1.01, "O78–H108": 1.02, "F105–H106": 5.93, "N107–H108": 1.63, "Si74–O78": 3.12}, "stiff_vibrations_per_cm": [1648, 1688, 2612, 3446, 3546, 3589], "bonded_neighbours_Å": {"Si74": "F100 1.55, F103 1.56, F105 1.56, F101 1.57", "O78": "H108 1.02, Si71 1.61", "F105": "Si74 1.56", "H106": "N107 1.01", "N107": "H106 1.01, H110 1.01, H109 1.02", "H108": "O78 1.02"}, "bader_charges_e": {"Si74": 3.4, "O78": -1.52, "F105": -0.85, "H106": 0.38, "N107": -1.11, "H108": 0.64}, "gap_eV": {"r²SCAN+rVV10": 6.12, "HSE06-D3(BJ)": 7.07}, "dipole_e_Å": -0.04}, {"state": "the surface after the step", "is": "a minimum", "lengths_Å": {"O78–H108": 0.97}, "stiff_vibrations_per_cm": [3550], "bonded_neighbours_Å": {"O78": "H108 0.97, Si71 1.62", "H108": "O78 0.97"}, "bader_charges_e": {"O78": -1.49, "H108": 0.65}, "gap_eV": {"r²SCAN+rVV10": 6.46, "HSE06-D3(BJ)": 7.57}, "band_edges_from_the_vacuum_eV": {"r²SCAN+rVV10": {"highest_filled": -7.98, "lowest_empty": -1.52}, "HSE06-D3(BJ)": {"highest_filled": -8.93, "lowest_empty": -1.36}}, "dipole_e_Å": -0.16}, {"state": "the first leaving gas", "is": "a molecule of NH₃", "lengths_Å": {"N107–H106": 1.01}, "stiff_vibrations_per_cm": [1670, 1670, 3472, 3593, 3595], "bonded_neighbours_Å": {"H106": "N107 1.01", "N107": "H109 1.01, H110 1.01, H106 1.01"}, "bader_charges_e": {"H106": 0.35, "N107": -1.05}, "homo_lumo_gap_eV": {"r²SCAN+rVV10": 6.23, "HSE06-D3(BJ)": 6.76}}, {"state": "the second leaving gas", "is": "a molecule of SiF₄", "lengths_Å": {"Si74–F105": 1.56}, "bonded_neighbours_Å": {"Si74": "F103 1.56, F105 1.56, F101 1.56, F100 1.56", "F105": "Si74 1.56"}, "bader_charges_e": {"Si74": 3.4, "F105": -0.85}, "homo_lumo_gap_eV": {"r²SCAN+rVV10": 10.51, "HSE06-D3(BJ)": 11.53}}]}, "structures": {"about": "Positions in Å of the reacting groups and the atoms that hold them, with the vacuum along +z. The minima and saddles are r²SCAN+rVV10's. The slab is periodic in its plane, so two bonded atoms may be printed a cell apart.", "the path's start": "Si71 10.76 0.28 14.52; Si74 9.03 0.84 16.93; O78 9.53 0.13 15.59; F100 7.84 0.04 17.56; F101 10.19 0.86 17.98; F103 8.56 2.31 16.69; F105 6.56 4.27 17.37; H106 6.10 3.34 17.39; N107 5.47 2.06 17.39; H108 5.72 1.52 18.21; H109 4.46 2.15 17.37; H110 5.75 1.52 16.57", "saddle 1": "Si71 10.85 0.26 14.53; Si74 9.03 1.48 16.49; O78 9.68 0.21 15.67; F100 7.86 0.84 17.32; F101 10.17 2.06 17.39; F103 8.59 2.43 15.32; F105 7.92 3.46 17.50; H106 6.82 3.19 17.24; N107 5.67 2.92 16.83; H108 5.01 2.79 17.59; H109 5.34 3.67 16.23; H110 5.71 2.06 16.27", "saddle 2": "Si71 10.68 0.34 14.60; Si74 9.79 -1.37 17.76; O78 9.49 0.24 15.65; F100 9.54 -2.36 16.58; F101 11.17 -0.64 17.67; F103 8.60 -0.40 18.08; F105 9.90 -2.28 19.04; H106 8.01 2.15 17.47; N107 8.01 2.09 16.45; H108 8.79 1.27 16.07; H109 7.10 1.73 16.13; H110 8.13 3.02 16.06", "the path's end": "Si71 10.72 0.32 14.57; Si74 10.58 -2.14 17.57; O78 9.54 0.09 15.65; F100 9.62 -2.73 16.50; F101 11.85 -1.49 16.91; F103 9.86 -1.08 18.45; F105 11.07 -3.30 18.50; H106 8.26 1.90 17.96; N107 8.16 1.92 16.95; H108 9.10 0.88 16.15; H109 7.26 1.52 16.71; H110 8.11 2.90 16.67"}, "run_times": ["r²SCAN+rVV10 relaxation, with the learned potential PET-MAD choosing the steps, 27 runs (100 to 110 atoms): 40 to 185 s each on 16 vCPUs (AMD EPYC, AMD EPYC 9755, Intel Xeon, Intel Xeon 6975P-C).", "r²SCAN+rVV10 single point, with a search for lower electronic states, 33 runs (100 to 110 atoms): 40 to 264 s each on 16 vCPUs (AMD EPYC, Intel Xeon, Intel Xeon 6975P-C, Intel Xeon Platinum 8488C).", "search for the lowest product with the learned potential PET-MAD and D3(BJ), 4 runs (102 to 110 atoms): 469 to 750 s each on 16 vCPUs (AMD EPYC).", "r²SCAN+rVV10 relaxation of a molecule in the DFT code, with the learned potential PET-MAD choosing the steps, 8 runs (2 to 5 atoms): 11 to 127 s each on 8 vCPUs (AMD EPYC, Intel Xeon).", "r²SCAN+rVV10 single point of a molecule in the DFT code, with a search for lower electronic states, 8 runs (2 to 5 atoms): 17 to 37 s each on 8 vCPUs (AMD EPYC, Intel Xeon).", "relaxations with the learned potential PET-MAD and D3(BJ) (104 atoms): 745 s on 8 vCPUs (AMD EPYC).", "search for the step's paths with the learned potential PET-MAD and D3(BJ), 2 runs (110 atoms): 7,378 to 8,704 s each on 16 vCPUs (AMD EPYC, Intel Xeon).", "starts for a second search with the learned potential PET-MAD and D3(BJ), 2 runs (110 atoms): 261 to 424 s each on 8 vCPUs (AMD EPYC, Intel Xeon).", "searches for saddles and their ends with a learned potential, and not DFT, 2 runs (110 atoms): 66 to 178 s each on one shared H100.", "single points on a second search's paths with the learned potential PET-MAD and D3(BJ), 2 runs (110 atoms): 301 to 427 s each on 4 vCPUs (AMD EPYC).", "r²SCAN+rVV10 search for saddles and their ends in the DFT code, with the learned potential PET-MAD choosing the steps, 2 runs (110 atoms): 1,620 to 12,223 s each on 16 vCPUs (AMD EPYC, Intel Xeon).", "first guesses at the step's saddles with the learned potential PET-MAD and D3(BJ) (106 atoms): 461 s on 16 vCPUs (AMD EPYC).", "relaxations with a learned potential, and not DFT (101 atoms): 68 s on one shared H100.", "checks of the proposed structures with the learned potential PET-MAD and D3(BJ) (106 atoms): 49 s on 8 vCPUs (AMD EPYC).", "rev-vdW-DF2 single point of a molecule in the DFT code, with a search for lower electronic states, 5 runs (2 to 5 atoms): 9 to 80 s each on 8 vCPUs (AMD EPYC, Intel Xeon).", "RPBE single point of a molecule in the DFT code, with a search for lower electronic states, 5 runs (2 to 5 atoms): 6 to 12 s each on 8 vCPUs (AMD EPYC, Intel Xeon).", "HSE06-D3(BJ) single point of a molecule in the DFT code, with a search for lower electronic states, 5 runs (2 to 5 atoms): 12 to 35 s each on 8 vCPUs (AMD EPYC, Intel Xeon).", "ωB97M-V single point of a molecule in the DFT code, with a search for lower electronic states, 5 runs (2 to 5 atoms): 30 to 165 s each on 8 vCPUs (AMD EPYC, Intel Xeon).", "rev-vdW-DF2 single point, with a search for lower electronic states, 3 runs (101 to 110 atoms): 37 to 87 s each on 16 vCPUs (AMD EPYC, Intel Xeon).", "RPBE single point, with a search for lower electronic states, 3 runs (101 to 110 atoms): 28 to 69 s each on 16 vCPUs (AMD EPYC, Intel Xeon).", "HSE06-D3(BJ) single point, with a search for lower electronic states (104 atoms): 12 s on one H200.", "ωB97M-V single point, with a search for lower electronic states (104 atoms): 27 s on one H200.", "HSE06-D3(BJ) single point, with a search for lower electronic states, 2 runs (101 to 110 atoms): 284 to 562 s each on 16 vCPUs (Intel Xeon).", "ωB97M-V single point, with a search for lower electronic states, 2 runs (101 to 110 atoms): 565 to 612 s each on 16 vCPUs (Intel Xeon).", "r²SCAN+rVV10 force constants by finite differences in the DFT code, 9 runs (101 to 110 atoms): 131 to 2,435 s each on 16 vCPUs (AMD EPYC, Intel Xeon).", "r²SCAN+rVV10 force constants by finite differences in the DFT code, 5 runs (2 to 5 atoms): 25 to 105 s each on 8 vCPUs (AMD EPYC, Intel Xeon).", "rev-vdW-DF2 single points on 6 structures in the DFT code, with a search for lower electronic states (110 atoms): 607 s on 16 vCPUs (Intel Xeon Platinum 8175M).", "RPBE single points on 6 structures in the DFT code, with a search for lower electronic states (110 atoms): 341 s on 16 vCPUs (Intel Xeon).", "HSE06-D3(BJ) single points on 6 structures in the DFT code, with a search for lower electronic states (110 atoms): 2,365 s on 16 vCPUs (Intel Xeon).", "ωB97M-V single points on 6 structures in the DFT code, with a search for lower electronic states (110 atoms): 3,257 s on 16 vCPUs (AMD EPYC).", "search for adsorbed complexes with the learned potential PET-MAD and D3(BJ), 2 runs (110 atoms): 833 to 1,305 s each on 16 vCPUs (AMD EPYC, Intel Xeon).", "single points of a molecule or a capped cluster in HSE06-D3(BJ), ωB97M-V, r²SCAN+rVV10, in a triple-zeta basis, in the DFT code, 11 runs (2 to 15 atoms): 3 to 45 s each on 8 vCPUs (AMD EPYC, AMD EPYC 9755, Intel Xeon).", "CCSD(T) of a molecule or a capped cluster in a triple-zeta basis, with MP2 in a quadruple-zeta one, in the DFT code, 6 runs (9 to 15 atoms): 30 to 105 s each on 16 vCPUs (AMD EPYC, Intel Xeon).", "CCSD(T) of a molecule or a capped cluster in a triple-zeta basis, with MP2 in a quadruple-zeta one, in the DFT code, 5 runs (2 to 6 atoms): 4 to 17 s each on 8 vCPUs (AMD EPYC, Intel Xeon)."]}